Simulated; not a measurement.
{"formula": "ScVPt6", "space_group": "P4/mmm", "property": "electric field gradients and quadrupole couplings", "method": {"name": "r²SCAN", "program": "dft", "known_error": "These runs use the DFT code's usual PAW data, as the ground state did."}, "notes": ["The gradients are for atoms at rest. Vzz is the tensor's principal value of largest size. A coupling is the size of eQVzz/h, for the isotope's tabulated quadrupole moment Q (Stone, IAEA, INDC(NDS)-0833, 2021). A site's number counts its element's sites in the structure's order.", "Spin–orbit coupling is left out, which can move the gradients at and beside Pt. In our tests it moved some heavy elements' by next to nothing, and Bi's in Bi₂Se₃ by over half.", "The gradients are those of the magnetic state, whose order, uneven filling of the orbitals or slight distortion can give a site a gradient or an asymmetry that the structure's symmetry forbids. Where it makes a site's atoms differ, the largest is given. An NQR line leaves out the hyperfine field of that order, which would split it.", "The remaining notes are on the crystal's structure and ground state.", "r²SCAN can give a metal moments that are too large, or that the real one lacks, and can choose the wrong order."], "caution": "Some of these results are doubtful; see the notes after them.", "structure": {"cell": {"a": 3.929, "c": 7.912}, "sites": [["Sc", "1a", 0, 0, 0], ["V", "1b", 0, 0, 0.5], ["Pt", "1c", 0.5, 0.5, 0], ["Pt", "1d", 0.5, 0.5, 0.5], ["Pt", "4i", 0, 0.5, 0.2577]], "relaxed_in": "r²SCAN", "starting_structure": "a calculated one from the Alexandria database"}, "values": {"sites": {"Sc": {"Vzz_1e21_V_per_m2": 0.22, "asymmetry": 0.0, "isotope": "45Sc", "quadrupole_coupling_size_MHz": 1.16, "highest_NQR_line_MHz": 0.248}, "V": {"Vzz_1e21_V_per_m2": -3.12, "asymmetry": 0.0, "isotope": "51V", "quadrupole_coupling_size_MHz": 3.92, "highest_NQR_line_MHz": 0.841}, "Pt1": {"Vzz_1e21_V_per_m2": -9.8, "asymmetry": 0.0, "Vzz_axis": "along c"}, "Pt2": {"Vzz_1e21_V_per_m2": -6.0, "asymmetry": 0.0, "Vzz_axis": "along c"}, "Pt3": {"Vzz_1e21_V_per_m2": -6.29, "asymmetry": 0.11, "Vzz_axis": "at right angles to c"}}}, "ground_state": {"method": "r²SCAN", "program": "dft", "energy_above_hull_meV_per_atom": 2, "magnetic_order": "antiferromagnetic"}, "notes_on_the_results": {"notes": ["At Pt2, a coarser mesh of k-points changes the gradient by 8%.", "At Pt3, a coarser mesh of k-points changes the gradient by 7%.", "By Löwdin's projections in the DFT code, Pt1's d orbitals hold 9.00 electrons, and dxy + dx²−y² − (dxz + dyz)/2 − dz² is +0.06, with z along the axis of Vzz; Pt2's d orbitals hold 8.95 electrons, and dxy + dx²−y² − (dxz + dyz)/2 − dz² is +0.01, with z along the axis of Vzz; Pt3's d orbitals hold 8.97 electrons, and dxy + dx²−y² − (dxz + dyz)/2 − dz² is +0.04, with z along the axis of Vzz. These counts move charge from anions to cations, so they compare only between sites with like neighbours, and to about 0.03 electron. A positive imbalance makes Vzz more positive, but uneven p orbitals, which aren't counted, often outweigh it.", "The gradient at Pt1, Pt2 and Pt3 is what is left of large parts that cancel.", "At Sc and V, a coarser mesh of k-points may change the gradient by up to a quarter, or by 0.04 × 10²¹ V/m² where it is small.", "We haven't compared a gradient at Pt1, Pt2 and Pt3 with measurement, so the known error doesn't cover it."]}, "run_times": {"this_property": ["r²SCAN single point with electric field gradients (16 atoms, 768 k-points, spin-polarised): 4.2 min on 16 vCPUs (Intel Xeon).", "r²SCAN single point with electric field gradients on a coarser k-mesh as a check (16 atoms, 392 k-points, spin-polarised): 3.2 min on 4 vCPUs (Intel Xeon).", "r²SCAN single point (16 atoms, 392 k-points, spin-polarised): 65 s on 16 vCPUs (AMD EPYC).", "Together these used 96 vCPU-minutes."]}}